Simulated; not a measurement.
{"formula": "Ni2RhAu", "space_group": "P4/mmm", "property": "electric field gradients and quadrupole couplings", "method": {"name": "r²SCAN", "program": "our DFT code", "known_error": "These runs use our DFT code's usual PAW data, as the ground state did."}, "notes": ["The gradients are for atoms at rest. Vzz is the tensor's principal value of largest size. A coupling is the size of eQVzz/h, for the isotope's tabulated quadrupole moment Q (Stone, IAEA, INDC(NDS)-0833, 2021).", "Spin–orbit coupling is left out, which can move the gradients at and beside Au. In our tests it moved some heavy elements' by next to nothing, and Bi's in Bi₂Se₃ by over half.", "The gradients are those of the magnetic state, whose order, uneven filling of the orbitals or slight distortion can give a site a gradient or an asymmetry that the structure's symmetry forbids. Where it makes a site's atoms differ, the largest is given. An NQR line leaves out the hyperfine field of that order, which would split it.", "The remaining notes are on the crystal's structure and ground state.", "The magnetic orders were compared without spin–orbit coupling, which is strong on Rh, and can change which is lowest.", "r²SCAN can give a metal moments that are too large, or that the real one lacks, and can choose the wrong order."], "caution": "Some of these results are doubtful; see the notes after them.", "structure": {"cell": {"a": 2.711, "c": 7.216}, "sites": [["Ni", "2g", 0, 0, 0.2349], ["Rh", "1c", 0.5, 0.5, 0], ["Au", "1d", 0.5, 0.5, 0.5]], "relaxed_in": "r²SCAN", "starting_structure": "a calculated one from the Alexandria database"}, "values": {"sites": {"Ni": {"Vzz_1e21_V_per_m2": -1.77, "asymmetry": 0.0, "isotope": "61Ni", "quadrupole_coupling_size_MHz": 6.92, "highest_NQR_line_MHz": 3.46}, "Rh": {"Vzz_1e21_V_per_m2": -0.55, "asymmetry": 0.0}, "Au": {"Vzz_1e21_V_per_m2": 9.31, "asymmetry": 0.0, "Vzz_axis": "along c", "isotope": "197Au", "quadrupole_coupling_size_MHz": 123, "highest_NQR_line_MHz": 61.6}}}, "ground_state": {"method": "r²SCAN", "program": "our DFT code", "energy_above_hull_meV_per_atom": 74, "magnetic_order": "ferromagnetic", "kind_of_order_is_decided_in_this_method": false}, "notes_on_the_results": {"notes": ["By Löwdin's projections in our DFT code, Au's d orbitals hold 9.71 electrons, and dxy + dx²−y² − (dxz + dyz)/2 − dz² is 0.00, with z along the axis of Vzz. These counts move charge from anions to cations, so they compare only between sites with like neighbours, and to about 0.03 electron. A positive imbalance makes Vzz more positive, but uneven p orbitals, which aren't counted, often outweigh it.", "The gradient at Au is less sure than the known error says. Those of linear gold(I) were 11 to 38% too small, and those of square-planar gold(III) up to 1.9 mm/s off, most of all where the measured one is near zero.", "The gradient at Ni is less sure than the known error says. In our repeats of gradients over 0.3 × 10²¹ V/m² that passed our other checks, our DFT code's and VASP's sizes differed by over a quarter at 17 of 48 sites of Ni, against 4% of the sites of most other elements.", "At Ni and Rh, a coarser mesh of k-points may change the gradient by up to a quarter, or by 0.04 × 10²¹ V/m² where it is small.", "The remaining notes are on the crystal's structure and ground state.", "The magnetic order is undecided, since the lowest states are too close to rank with confidence."]}, "run_times": {"this_property": ["Our DFT code, r²SCAN single point with electric field gradients (4 atoms, 18,502 k-points, spin-polarised): 89 s on 16 vCPUs (Intel Xeon).", "Our DFT code, r²SCAN single point with electric field gradients on a coarser k-mesh as a check (4 atoms, 7,056 k-points, spin-polarised): 3.4 min on 4 vCPUs (Intel Xeon).", "Our DFT code, r²SCAN single point (4 atoms, 3,888 k-points, spin-polarised): 97 s on 4 vCPUs (AMD EPYC).", "Together these used 44 vCPU-minutes."]}}